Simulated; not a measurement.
{"formula": "CsBa2PaS5", "space_group": "Immm", "property": "relaxed structure and formation energy", "method": {"name": "r²SCAN+rVV10", "program": "dft", "known_error": "On compounds of Pa to Cm in our tests, with or without rVV10, it missed over 50 measured formation enthalpies by 0.07 to 0.08 eV per atom and 147 volumes by 2.2% on average. Its competing phases and elements may have used any of our builds. Put on one zero, their energies agreed within 0.13 meV per atom in nine of ten, but about one magnetic run in fifty ended in another state."}, "notes": ["A learned potential took the relaxation's first steps, and DFT finished it. No distortion of lower symmetry was looked for, except any that an order of spins or orbitals brings, so the crystal may be unstable against one.", "The values with spin–orbit coupling rest on a further run, with no atom moved. All the others leave it out. With Pa to Cm we haven't tested the coupling's effect on the formation energy against measurement, and it can differ much between functionals and between programs.", "The hull is built from a list of measured and predicted phases of these elements, in the same method. Most of those were relaxed by a learned potential and then loosely by DFT, which in a few left the potential's cell as it was.", "In our tests the cohesive energies of Th to Cm missed by up to 1 eV per atom.", "A label such as S1 counts that element's sites, in the structure's order.", "The formation energy is relative to bcc Cs, bcc Ba, tetragonal Pa and orthorhombic S₈.", "Our list of phases has no other structure of this formula, so none was compared.", "Few compounds of Pa have been made, so a missing competing phase is likelier than usual.", "Protactinium has no stable isotope, so this crystal is radioactive.", "The gap in r²SCAN+rVV10 is typically 20 to 30% too narrow, by our tests.", "With spin–orbit coupling a gap in r²SCAN+rVV10 is usually too narrow, so it needn't be nearer the real one than the gap without."], "values": {"formation_energy_eV_per_atom": -2.121, "energy_above_hull_meV_per_atom": 1, "cohesive_energy_eV_per_atom": 5.17, "band_gap_eV": 1.85, "gap_is_direct": false, "least_direct_gap_eV": 1.89, "density_g_per_cm3": 4.49, "volume_Å3_per_atom": 32.86, "magnetic_order": "none", "formation_energy_with_spin_orbit_eV_per_atom": -2.129, "band_gap_with_spin_orbit_eV": 1.67, "least_direct_gap_with_spin_orbit_eV": 1.71, "dimensions_of_bonding": 3, "is_polar": false, "nearest_neighbours_Å": {"Pa–S": 2.6, "Ba–S": 3.09, "Cs–S": 3.86}, "neighbours": {"Cs": "10 S (2 at 3.86 and 8 at 3.87 Å)", "Ba": "7 S (2 at 3.09, 1 at 3.15 and 4 at 3.36 Å)", "Pa": "6 S (2 at 2.60 and 4 at 2.63 Å) [PaS₆ octahedron, angles 84 to 96°]", "S1": "2 Pa at 2.60 Å (180° apart), 2 Ba at 3.15 Å and 2 Cs at 3.86 Å", "S2": "1 Pa at 2.63 Å, 3 Ba (1 at 3.09 and 2 at 3.36 Å) and 2 Cs at 3.87 Å"}, "lowest_mixture_of_other_formulas": [{"formula": "Ba5Pa3S12", "space_group": "P-62m", "share_of_atoms": 0.494, "formation_energy_eV_per_atom": -2.245, "structure_is_by_analogy": true}, {"formula": "Cs3Ba2PaS6", "space_group": "C2/m", "share_of_atoms": 0.444, "formation_energy_eV_per_atom": -2.003, "structure_is_from": "Alexandria"}, {"formula": "BaS", "space_group": "Fm-3m", "share_of_atoms": 0.037, "formation_energy_eV_per_atom": -2.448, "structure_is_from": "the Materials Project"}, {"formula": "BaS3", "space_group": "P-42_1m", "share_of_atoms": 0.025, "formation_energy_eV_per_atom": -1.321, "structure_is_from": "the Materials Project"}], "energy_above_that_mixture_meV_per_atom": 1}, "structure": {"cell": {"a": 5.199, "b": 7.716, "c": 14.744}, "sites": [["Cs", "2a", 0, 0, 0], ["Ba", "4j", 0.5, 0, 0.2864], ["Pa", "2c", 0.5, 0.5, 0], ["S", "2d", 0.5, 0, 0.5], ["S", "8l", 0, 0.2288, 0.3674]], "relaxed_in": "r²SCAN+rVV10", "before_relaxation": {"source": "a calculated one from the Alexandria database", "space_group": "Immm", "cell": {"a": 5.247, "b": 7.851, "c": 14.819}, "sites": [["Cs", "2a", 0, 0, 0], ["Ba", "4j", 0.5, 0, 0.286], ["Pa", "2c", 0.5, 0.5, 0], ["S", "2d", 0.5, 0, 0.5], ["S", "8l", 0, 0.2256, 0.3674]]}}, "notes_on_the_results": {"notes": ["Through its 7 S, Ba shares faces with 2 Pa, edges with 6 Ba, and corners with 1 Ba and 2 Pa. Through its 6 S, Pa shares faces with 4 Ba, and corners with 4 Ba and 2 Pa (Pa–S–Pa 180°). That count leaves out Cs.", "The relaxed crystal is itself among the listed phases, one from Alexandria.", "No moments survive from a start with parallel spins.", "The band gap is indirect, from a point near k = (0.11, 0, 1) to a point near k = (0.4, 0, 0.09). The least direct gap lies at the zone-boundary point k = (0.5, 0, 0.5). Here k is in the reciprocal axes of the conventional cell."]}, "run_times": {"relaxation_and_ground_state": ["The learned potential PET-MAD, first guess at the structure, which DFT may not use (9 atoms): 16 s on 4 vCPUs (AMD EPYC).", "r²SCAN+rVV10 single point, 3 runs (9 atoms): from 7 s (24 k-points) to 15 s (45 k-points, spin-polarised) on 4 vCPUs (Intel Xeon), summing to 36 s.", "r²SCAN+rVV10 relaxation (9 atoms, 45 k-points, 5 steps): 15 s on 4 vCPUs (Intel Xeon).", "r²SCAN+rVV10 single point with band energies, 2 runs (9 atoms, 45 k-points): 12 s (bands at 19 k-points) and 14 s (bands at 44 k-points) on 4 vCPUs (Intel Xeon).", "r²SCAN+rVV10+SOC single point with band energies, 2 runs (9 atoms, 24 k-points): 8 s (bands at 11 k-points) and 15 s (with a search for the band edges over many further k-points) on 16 vCPUs (AMD EPYC).", "Together these used 12 vCPU-minutes."]}}